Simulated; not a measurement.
{"material": "amorphous Si₄₆Mg₂₂Al₁₇Zr₁₅ oxide", "nominal_atomic_percent": {"Al": 6.31, "Mg": 8.16, "O": 62.89, "Si": 17.07, "Zr": 5.57}, "how_its_cells_were_made": "The learned potential PET-MAD-S 1.6 cooled 6 melts of about 99 atoms (starting temperature 3700 to 4300 K) at 82 to 94 K/ps, with its pressure corrected to DFT's, to 45% of their starting temperature, and then to 300 K in a few ps. VASP, in r²SCAN+rVV10 without spin, then relaxed each glass's atoms and volume at 0 K. Springs kept the hot anions from pairing. So fast a quench leaves more disorder than a real glass has, and the composition may really crystallise or unmix.", "cell": "Number 4 of 6. One cell's values scatter about the glass's.", "atoms_in_the_cell": {"Al": 6, "Mg": 8, "O": 61, "Si": 17, "Zr": 5}, "structure": {"method": "A learned potential's quench, last relaxed in r²SCAN+rVV10 by our DFT code.", "cubic_cell_side_angstrom": 10.858, "positions_angstrom": {"Al": [[8.89, 0.69, 6.18], [4.29, 4.45, 9.53], [3.8, 2.26, 7.69], [8.31, 0.31, 0.78], [9.69, 1.6, 3.08], [2.86, 9.92, 8.27]], "Mg": [[3.39, 7.83, 2.53], [3.25, 7.28, 6.11], [8.92, 7.08, 5.26], [10.44, 10.37, 8.89], [6.69, 2.4, 2.65], [10.77, 3.06, 5.68], [2.64, 5.46, 1.42], [6.06, 5.52, 4.08]], "O": [[4.23, 4.61, 0.57], [1.32, 2.45, 4.52], [2.4, 1.67, 6.86], [2.94, 8.57, 9.35], [3.66, 0.48, 8.94], [1.23, 10.51, 7.9], [5.45, 0.8, 2.6], [6.18, 4.12, 5.94], [4.66, 6.05, 5.61], [8.16, 8.43, 10.03], [1.52, 10.44, 5.31], [3.75, 3.63, 5.06], [3.41, 2.47, 2.78], [2.11, 4.58, 3.25], [9.45, 3.09, 4.12], [8.1, 2.22, 6.64], [3.95, 6.22, 9.33], [1.34, 5.18, 0.0], [8.56, 4.03, 10.25], [4.02, 0.12, 4.86], [8.32, 1.63, 1.93], [5.96, 3.96, 9.38], [7.91, 8.03, 6.86], [2.81, 0.01, 2.17], [3.3, 2.85, 9.42], [6.99, 9.46, 3.69], [9.46, 8.48, 4.14], [10.59, 1.24, 6.42], [0.87, 9.55, 1.14], [1.65, 6.33, 5.32], [10.48, 5.87, 9.15], [6.65, 5.64, 0.41], [4.27, 1.45, 0.52], [7.18, 10.58, 6.08], [9.62, 10.76, 10.56], [3.29, 8.48, 4.35], [10.56, 5.5, 4.07], [9.4, 4.43, 1.99], [7.64, 5.96, 8.82], [1.76, 0.97, 10.83], [10.01, 6.85, 0.73], [4.9, 6.37, 2.47], [5.37, 1.85, 6.96], [6.48, 9.63, 8.44], [8.84, 9.85, 1.96], [1.66, 6.88, 2.65], [6.58, 1.96, 4.6], [3.38, 9.22, 6.74], [0.25, 1.09, 2.2], [6.08, 4.17, 2.56], [0.52, 4.4, 6.81], [9.07, 0.3, 4.28], [9.03, 10.3, 7.55], [6.84, 10.55, 0.09], [8.07, 5.53, 4.22], [3.11, 7.33, 0.6], [10.2, 6.81, 6.7], [3.99, 4.14, 7.57], [1.81, 6.66, 7.7], [10.78, 8.42, 9.45], [5.44, 8.34, 10.43]], "Si": [[6.6, 2.53, 6.16], [4.58, 4.53, 6.13], [7.19, 4.83, 9.91], [3.0, 9.79, 5.22], [1.33, 0.21, 1.41], [9.25, 4.64, 3.56], [8.61, 9.65, 3.58], [6.73, 9.26, 10.02], [3.19, 1.42, 10.19], [3.97, 1.15, 2.08], [2.6, 3.17, 4.0], [4.04, 7.62, 10.15], [5.48, 5.2, 1.46], [1.25, 5.89, 3.8], [0.72, 5.94, 6.7], [7.58, 9.55, 7.26], [1.23, 0.63, 6.54]], "Zr": [[1.38, 6.86, 9.66], [9.09, 7.19, 8.51], [9.98, 8.81, 0.56], [5.91, 0.07, 4.48], [10.13, 4.95, 0.21]]}}, "density": {"method": "The volume that VASP's r²SCAN+rVV10 gave after the learned potential's quench.", "known_error": "It was 4% from the measured density (root mean square) in 45 oxide glasses and dense films.", "g_per_cm3": 2.94}, "thermal_conductivity": {"method": "Calculated by the harmonic theory of Allen and Feldman, in r²SCAN+rVV10 without spin, by our plane-wave PAW DFT code. That relaxed the cell's atoms again at its volume, to 0.003 eV/Å, and found its force constants by perturbation theory, at 500 eV and Γ. They were interpolated to 4×4×4 wavevectors, with the long-ranged forces of the Born charges. A mode's diffusivity sums its couplings to the others by the heat flux, and we gave that sum's delta function a Gaussian's standard deviation of 1.5 meV, which is four spacings of the lower half of the modes. The modes have Bose–Einstein statistics, and the structure is frozen at every temperature. Anharmonicity, the long free paths of sound waves, any electrons' heat and a film's interfaces are left out.", "known_error": "It usually reads low, and it failed its check on films. For about 55 bulk oxide glasses at room temperature, it gave a median 0.8 of the measured value, and 0.65 to 1.1 for eight in ten. About a quarter of those were measured as diffusivities, which we multiplied by our own heat capacities. For 19 oxide and nitride films the median was 0.8 too, but that range was 0.5 to 1.6, and it predicted the changes between one laboratory's films no better than assuming none. In–Zn and In–Ga–Zn oxides read 0.45 to 0.75, and no oxide of Hf or Zr could be checked. Other temperatures are nearly unchecked, and the cold values can be much lower still, as Si₃N₄'s was at 100 K.", "at_300_k_w_per_m_k": 0.848, "along_x_y_and_z_at_300_k_w_per_m_k": [0.867, 0.73, 0.946], "by_temperature_w_per_m_k": {"100 K": 0.406, "150 K": 0.576, "200 K": 0.697, "250 K": 0.784, "300 K": 0.848, "400 K": 0.932, "500 K": 0.982, "600 K": 1.01}}, "dielectric_response": {"method": "Perturbation theory in r²SCAN+rVV10 by our DFT code, on a shifted 2×2×2 mesh, with the ions' part from the harmonic modes at Γ. One soft mode can dominate that part in a cell.", "known_error": "These weren't themselves checked against measurements. In 356 oxide cells both constants were a median 2% above those of a method in VASP, whose static constant erred by about 25% against measured oxides. That one was 1.6 to 1.8 times too high for five of nine films with much La or Zr, and only 0.4 to 0.6 of the four highest measured constants, those of Nb₂O₅, SrTa₂O₆, LaLuO₃ and a bismuth borate.", "electronic_dielectric_constant": 2.64, "static_dielectric_constant": 6.96, "mean_born_charges_e": {"Al": 2.81, "Mg": 2.03, "O": -1.77, "Si": 3.16, "Zr": 4.24}}, "run_times": ["r²SCAN+rVV10 relaxation, perturbation theory with a field and Allen–Feldman sums in our DFT code (97 atoms): 350 s on 16 vCPUs (AMD EPYC)."]}